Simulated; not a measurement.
{"formula": "Ca3PbTi4O12", "space_group": "Pm", "property": "Bader charges", "method": {"name": "r²SCAN, with Bader's analysis of the density", "program": "our DFT code", "known_error": "In our tests on over 100 crystals, our DFT code's and VASP's mean charges of an element differed by 0.01 e in the median, and by about 0.3 e at most, in perchlorates, where our DFT code's match a calculation with all the electrons."}, "notes": ["A Bader charge is not an oxidation state: in a salt it's usually smaller, and in an alloy it also counts how the atoms share the space.", "Our own script averages the atoms' charges, and gives any maximum of the density on a bond between two like atoms of a non-metal or metalloid to those atoms.", "The values leave out spin–orbit coupling.", "The remaining notes are on the crystal's structure and ground state.", "The gap in r²SCAN is typically 20 to 30% too narrow, by our tests."], "structure": {"cell": {"a": 5.446, "b": 7.686, "c": 5.499, "beta": 89.84}, "sites": [["Ca", "1a", 0, 0, 0], ["Ca", "1a", 0.4867, 0, 0.5082], ["Ca", "1b", 0.4921, 0.5, 0.5725], ["Pb", "1b", 0.9905, 0.5, 0.0458], ["Ti", "2c", 0.4939, 0.2442, 0.035], ["Ti", "2c", 0.9861, 0.2471, 0.5302], ["O", "1a", 0.5696, 0, 0.0803], ["O", "1a", 0.9266, 0, 0.5619], ["O", "1b", 0.0611, 0.5, 0.563], ["O", "1b", 0.452, 0.5, 0.0286], ["O", "2c", 0.2095, 0.2093, 0.2703], ["O", "2c", 0.2826, 0.2084, 0.7721], ["O", "2c", 0.7024, 0.2831, 0.3492], ["O", "2c", 0.7785, 0.2672, 0.8368]], "relaxed_in": "r²SCAN", "starting_structure": "a calculated one from the Materials Project"}, "values": {"mean_charges_e": {"Ca": 1.62, "Pb": 1.42, "Ti": 2.33, "O": -1.3}, "mean_basin_volumes_Å3": {"Ca": 11.5, "Pb": 17.9, "Ti": 6.8, "O": 12.5}}, "ground_state": {"method": "r²SCAN", "program": "our DFT code", "energy_above_hull_meV_per_atom": 19, "magnetic_order": "none"}, "run_times": {"this_property": ["Our DFT code, r²SCAN single point with Bader charges (20 atoms, 180 k-points): 37 s on 16 vCPUs (Intel Xeon)."]}}